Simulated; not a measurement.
{"material": "amorphous SiO₂/largely crystalline HfO₂ with an oxide layer of 75% Ga and 25% W", "family": "dipole layers between amorphous silica and largely crystalline hafnia", "design": {"dopant": "W", "codopant": "Ga", "share": 75}, "added_cations_1e14_per_cm2": {"Ga": 5.44, "W": 1.81}, "method": "Learned potentials made this structure. NEP89 quenched the two films, and PET-MAD relaxed them, and then, with every mass set to 25 u, melted the middle of the stack at 5000 K, held it at 3200 K for 4.5 ps, cooled it to 1400 K in 9 ps and then to 100 K, and relaxed it. r²SCAN at 500 eV (PAW, Γ point, dipole correction) then relaxed it for up to 12 steps, towards 0.12 eV/Å. Atoms tagged 0 stayed where the potentials put them, and those tagged 2 moved as one body. The undoped stacks' and crystalline oxides' values were calculated beforehand in the DFT code, with the same PAW files. A threshold shift is the vacuum step of a blank, which is the same stack with a layer of HfO₂, less this stack's.", "check_against_measurements": "This method missed its check: for six elements, differences between mean shifts were 0.32 V off, where 0.25 was allowed and predicting no change gives 0.44. That supports a large change's direction, and not its size. The other quantities are unchecked. No measured shift was compared for Ga. No measured shift was compared for W.", "limits": "There is no silicon channel, gate metal or fixed charge, and the layer was put at the interface by hand. The potentials have no explicit long-range electrostatics. PET-MAD's energies favour large dipoles more than r²SCAN's do, so it probably exaggerates differences between layers. The slab's free faces can set its gap. The melt's height is fixed by an assumed volume for each oxide, which the added thickness mostly repeats.", "note": "This is one small glass. Its step scatters from glass to glass by 0.6 to 1.2 V, depending on the layer, so only the mean of many is a prediction. A state's shares are as the DFT code divides it among the atoms, and another division would give other shares.", "zero_of_the_shifts": "The blank only adds HfO₂ to HfO₂, which should shift nothing, yet its vacuum step lies 0.26 ± 0.05 V from that of the stack with no layer, for an unknown cause. So the zero of these shifts is unsure by about that much, and those from the blank were mostly more negative than the measured ones.", "threshold_shift_of_all_cells_V": {"mean": 0.185, "standard_error": 0.071, "cells": 127, "mean_from_the_stack_with_no_layer": 0.453}, "r2SCAN": {"vacuum_step_hafnia_less_silica_eV": -1.674, "slab_gap_eV": 3.611, "highest_filled_state_shares": {"O": 0.94, "Si": 0.0, "Hf": 0.0, "Ga": 0.05, "W": 0.0}, "lowest_empty_state_shares": {"O": 0.41, "Si": 0.0, "Hf": 0.04, "Ga": 0.04, "W": 0.51}, "threshold_shift_V": 0.529, "largest_force_left_eV_per_angstrom": 0.101, "dopants": {"Ga": {"effective_coordination_number": 4.09, "oxygen_bond_angstrom": 1.861, "share_of_its_oxygens_on_Si": 0.29, "share_of_its_oxygens_on_Hf": 0.41}, "W": {"effective_coordination_number": 3.92, "oxygen_bond_angstrom": 1.783, "share_of_its_oxygens_on_Si": 0.12, "share_of_its_oxygens_on_Hf": 0.5}}, "Si_O_Si_bridges": 45, "oxygens_on_one_Si": 6, "O_O_bonds": 0}, "structure_from_the_learned_potentials": {"cell_angstrom": [10.5, 10.5, 29.0], "elements": "O O O O O O O O O Si O O Si Si O Si Si Si O O O O O O O Si O O O O O Si O O O O O O O O O O Si Si Si O Si O O O Si O O O Si Si O O Si Si Si O Si O Si Si O O Si O Si Si O Hf O O Hf Hf Hf O O Hf Hf O O O O Hf O O O O Hf Hf Hf Hf Hf O O O O Hf Hf O O O Hf O Hf O O O Hf Hf O O Hf O O Hf O Hf O O O Hf Hf O O O O O O Hf O O O O O O O O O O O O Ga Ga O O Ga Ga Ga O O O O O O W O O O Ga O O W", "tags": "01101110110101000101001000100111001000011100110111111101000100000100111121112212122111121122111111222112222212221121222222121221111122122212111111111111111111111111111", "positions_angstrom": [[2.528, 2.356, 7.704], [3.006, 8.513, 10.661], [8.4, 2.699, 12.019], [9.384, 2.866, 5.431], [4.49, 7.717, 12.683], [0.707, 4.569, 11.562], [1.289, 1.248, 14.891], [5.701, 1.542, 8.089], [4.946, 1.901, 10.582], [5.61, 6.545, 12.906], [9.777, 0.232, 5.701], [6.928, 7.246, 12.266], [1.121, 2.605, 8.478], [9.311, 2.833, 13.329], [4.651, 5.591, 5.161], [5.046, 5.304, 8.316], [5.757, 1.38, 6.476], [9.684, 9.743, 9.77], [10.267, 6.33, 7.517], [8.955, 4.226, 14.044], [6.161, 8.542, 7.819], [0.676, 4.146, 8.321], [6.617, 8.508, 16.873], [8.3, 8.687, 6.149], [2.06, 7.514, 8.302], [2.782, 2.344, 6.085], [4.378, 10.315, 12.15], [6.246, 7.569, 5.376], [6.214, 5.723, 7.284], [8.797, 8.749, 10.695], [0.966, 6.853, 10.515], [10.373, 5.778, 10.963], [2.756, 3.814, 5.397], [6.211, 10.37, 6.002], [7.413, 2.339, 9.738], [10.495, 1.789, 7.636], [9.468, 9.701, 8.155], [2.093, 6.323, 5.992], [4.251, 1.66, 5.863], [0.758, 9.389, 9.887], [1.051, 2.311, 10.071], [5.54, 8.819, 10.379], [6.706, 8.83, 6.322], [8.045, 3.649, 6.018], [4.345, 8.827, 11.489], [5.122, 2.248, 13.171], [3.29, 5.213, 5.98], [7.326, 6.993, 9.731], [0.307, 2.45, 12.765], [4.812, 6.635, 9.193], [5.319, 1.116, 11.954], [5.477, 4.025, 9.175], [9.276, 0.673, 10.425], [9.246, 6.489, 11.863], [1.117, 7.121, 7.031], [8.028, 1.526, 10.981], [1.428, 1.684, 5.436], [7.371, 4.934, 5.189], [9.78, 4.975, 8.283], [1.231, 3.034, 11.535], [6.162, 5.963, 5.678], [6.855, 2.518, 6.041], [9.676, 9.382, 6.584], [8.59, 4.231, 7.457], [10.389, 1.69, 6.005], [1.718, 8.083, 9.815], [3.717, 4.89, 7.51], [0.492, 8.458, 6.339], [5.984, 7.769, 9.23], [9.384, 5.231, 9.791], [5.851, 2.478, 9.375], [8.075, 7.37, 11.142], [3.674, 9.094, 23.839], [2.486, 1.336, 16.47], [1.979, 5.43, 18.363], [3.73, 7.998, 19.601], [1.925, 2.693, 23.408], [1.926, 7.942, 23.406], [3.821, 4.231, 18.546], [7.177, 6.653, 23.775], [5.544, 0.129, 18.054], [3.674, 5.278, 22.308], [5.425, 7.942, 23.407], [10.473, 9.691, 13.344], [2.251, 2.848, 17.954], [0.745, 4.288, 16.254], [4.405, 7.817, 16.084], [0.179, 0.029, 22.308], [10.315, 9.735, 16.148], [7.023, 8.153, 19.814], [0.173, 3.844, 23.832], [5.424, 9.409, 22.019], [2.007, 1.568, 19.708], [5.251, 1.397, 19.649], [5.352, 6.972, 19.787], [0.145, 9.462, 18.419], [7.257, 4.531, 18.174], [2.673, 4.49, 13.976], [0.176, 6.654, 23.775], [3.677, 1.404, 23.781], [1.926, 4.158, 22.017], [9.01, 6.908, 19.694], [7.345, 9.561, 18.403], [8.928, 9.413, 22.015], [1.928, 1.431, 21.827], [8.929, 6.684, 21.821], [8.925, 2.691, 23.401], [0.176, 9.096, 23.833], [9.09, 1.599, 19.715], [7.172, 3.842, 23.828], [5.422, 1.43, 21.821], [7.176, 1.403, 23.772], [0.235, 4.324, 18.465], [1.994, 6.994, 19.668], [5.425, 6.681, 21.823], [9.186, 5.571, 18.205], [5.424, 2.692, 23.402], [8.925, 4.161, 22.014], [8.931, 1.433, 21.819], [0.175, 5.278, 22.306], [1.928, 6.68, 21.823], [7.176, 0.026, 22.306], [0.174, 0.251, 20.169], [3.675, 3.845, 23.834], [1.617, 8.117, 17.876], [7.174, 5.278, 22.306], [3.675, 0.027, 22.312], [0.26, 8.072, 19.972], [3.231, 9.989, 16.141], [4.056, 2.216, 15.9], [3.781, 5.477, 20.181], [3.636, 0.293, 20.188], [1.928, 9.406, 22.015], [8.927, 7.944, 23.403], [7.181, 0.591, 20.1], [3.675, 6.653, 23.778], [0.176, 1.403, 23.778], [5.423, 4.159, 22.012], [3.647, 4.862, 16.468], [7.176, 9.094, 23.832], [7.24, 5.499, 20.034], [3.672, 2.773, 19.96], [1.598, 0.413, 18.084], [0.175, 5.518, 20.185], [8.98, 8.294, 18.217], [5.404, 5.849, 18.083], [5.93, 6.819, 16.339], [7.404, 4.723, 14.879], [2.786, 2.922, 11.809], [5.717, 3.192, 18.607], [5.156, 9.67, 16.28], [4.006, 3.784, 12.764], [2.668, 8.235, 16.412], [6.68, 3.274, 15.658], [0.32, 2.792, 19.796], [8.668, 3.121, 18.484], [6.039, 0.178, 15.084], [9.015, 1.542, 14.366], [1.841, 6.89, 15.376], [10.311, 0.236, 14.68], [6.077, 6.147, 14.445], [5.098, 5.139, 12.289], [7.394, 5.666, 16.48], [5.658, 1.919, 15.071], [6.879, 0.662, 11.769], [8.971, 0.32, 18.2], [2.169, 5.131, 15.555]]}, "structure_after_r2SCAN": {"cell_angstrom": [10.5, 10.5, 29.0], "elements": "O O O O O O O O O Si O O Si Si O Si Si Si O O O O O O O Si O O O O O Si O O O O O O O O O O Si Si Si O Si O O O Si O O O Si Si O O Si Si Si O Si O Si Si O O Si O Si Si O Hf O O Hf Hf Hf O O Hf Hf O O O O Hf O O O O Hf Hf Hf Hf Hf O O O O Hf Hf O O O Hf O Hf O O O Hf Hf O O Hf O O Hf O Hf O O O Hf Hf O O O O O O Hf O O O O O O O O O O O O Ga Ga O O Ga Ga Ga O O O O O O W O O O Ga O O W", "tags": "01101110110101000101001000100111001000011100110111111101000100000100111121112212122111121122111111222112222212221121222222121221111122122212111111111111111111111111111", "positions_angstrom": [[2.528, 2.356, 7.704], [3.018, 8.418, 10.756], [8.654, 2.562, 12.144], [9.384, 2.866, 5.431], [4.622, 7.671, 12.733], [0.697, 4.552, 11.515], [2.261, 1.733, 14.707], [5.701, 1.542, 8.089], [4.999, 1.827, 10.581], [5.894, 6.642, 12.931], [9.777, 0.232, 5.701], [7.05, 7.554, 12.257], [1.121, 2.605, 8.478], [9.718, 2.822, 13.318], [4.651, 5.591, 5.161], [5.046, 5.304, 8.316], [5.757, 1.38, 6.476], [9.788, 9.788, 9.74], [10.267, 6.33, 7.517], [9.535, 4.304, 13.888], [6.161, 8.542, 7.819], [0.676, 4.146, 8.321], [7.536, 8.628, 16.666], [8.3, 8.687, 6.149], [2.06, 7.514, 8.302], [2.782, 2.344, 6.085], [4.446, 10.275, 12.193], [6.246, 7.569, 5.376], [6.214, 5.723, 7.284], [8.973, 8.779, 10.699], [0.914, 6.883, 10.492], [10.362, 5.773, 10.95], [2.756, 3.814, 5.397], [6.211, 10.37, 6.002], [7.438, 2.41, 9.848], [10.495, 1.789, 7.636], [9.468, 9.701, 8.155], [2.093, 6.323, 5.992], [4.251, 1.66, 5.863], [0.869, 9.444, 9.822], [1.188, 2.302, 10.058], [5.513, 8.832, 10.364], [6.706, 8.83, 6.322], [8.045, 3.649, 6.018], [4.382, 8.78, 11.537], [5.202, 2.227, 13.149], [3.29, 5.213, 5.98], [7.38, 7.078, 9.738], [0.702, 2.392, 12.692], [4.852, 6.622, 9.219], [5.399, 1.062, 11.957], [5.478, 4.011, 9.173], [9.342, 0.714, 10.362], [9.238, 6.472, 11.868], [1.117, 7.121, 7.031], [8.124, 1.536, 11.023], [1.428, 1.684, 5.436], [7.371, 4.934, 5.189], [9.78, 4.975, 8.283], [1.471, 3.134, 11.434], [6.162, 5.963, 5.678], [6.855, 2.518, 6.041], [9.676, 9.382, 6.584], [8.59, 4.231, 7.457], [10.389, 1.69, 6.005], [1.751, 8.079, 9.825], [3.717, 4.89, 7.51], [0.492, 8.458, 6.339], [6.001, 7.782, 9.237], [9.366, 5.226, 9.786], [5.885, 2.469, 9.389], [8.17, 7.46, 11.122], [4.576, 9.218, 23.73], [3.243, 1.446, 16.431], [2.861, 5.583, 18.204], [4.608, 8.11, 19.55], [2.827, 2.817, 23.299], [2.828, 8.066, 23.297], [4.689, 4.336, 18.337], [8.079, 6.777, 23.666], [6.439, 0.188, 17.927], [4.576, 5.402, 22.199], [6.327, 8.065, 23.298], [11.516, 10.038, 13.193], [2.888, 3.031, 17.879], [1.389, 4.521, 16.233], [5.214, 7.985, 16.19], [1.081, 0.153, 22.199], [11.45, 10.187, 15.992], [7.911, 8.244, 19.625], [1.075, 3.968, 23.723], [6.326, 9.533, 21.91], [2.87, 1.727, 19.634], [6.146, 1.496, 19.496], [6.216, 7.07, 19.684], [1.05, 9.604, 18.34], [8.155, 4.686, 18.105], [3.128, 4.58, 13.931], [1.078, 6.778, 23.666], [4.578, 1.528, 23.672], [2.828, 4.282, 21.908], [9.898, 7.06, 19.582], [8.256, 9.654, 18.223], [9.829, 9.536, 21.906], [2.829, 1.555, 21.718], [9.83, 6.807, 21.712], [9.827, 2.815, 23.292], [1.078, 9.22, 23.724], [9.958, 1.71, 19.605], [8.074, 3.966, 23.719], [6.324, 1.554, 21.712], [8.078, 1.526, 23.663], [1.096, 4.416, 18.407], [2.874, 7.111, 19.548], [6.327, 6.804, 21.714], [10.028, 5.722, 18.122], [6.325, 2.816, 23.293], [9.826, 4.285, 21.904], [9.833, 1.557, 21.71], [1.077, 5.401, 22.197], [2.83, 6.804, 21.714], [8.077, 0.15, 22.197], [1.04, 0.372, 20.07], [4.577, 3.969, 23.725], [2.482, 8.252, 17.785], [8.076, 5.402, 22.197], [4.577, 0.151, 22.203], [1.142, 8.21, 19.884], [3.984, 10.143, 15.952], [4.952, 2.261, 16.337], [4.67, 5.557, 20.041], [4.541, 0.437, 20.1], [2.83, 9.53, 21.906], [9.828, 8.068, 23.294], [8.075, 0.689, 19.974], [4.577, 6.777, 23.669], [1.078, 1.527, 23.669], [6.325, 4.283, 21.903], [4.409, 4.92, 16.284], [8.078, 9.218, 23.723], [8.109, 5.628, 19.955], [4.557, 2.872, 19.719], [2.57, 0.5, 18.079], [1.087, 5.659, 20.075], [9.912, 8.423, 18.067], [6.254, 5.956, 17.965], [6.745, 6.948, 16.248], [7.968, 4.85, 14.661], [3.031, 3.327, 11.549], [6.669, 3.324, 18.53], [5.956, 9.784, 16.208], [4.331, 3.868, 12.637], [3.455, 8.411, 16.268], [7.249, 3.316, 15.141], [1.16, 2.914, 19.789], [9.571, 3.256, 18.384], [6.587, 0.261, 14.852], [9.714, 1.601, 14.462], [2.631, 7.053, 15.284], [11.319, 0.632, 14.484], [6.581, 6.271, 14.402], [5.522, 5.191, 12.317], [8.145, 5.673, 16.306], [6.143, 1.978, 14.924], [6.967, 0.65, 11.766], [9.876, 0.446, 18.072], [2.847, 5.286, 15.532]]}, "run_times": ["melt and quench of 2 cells with the learned potential PET-MAD, 64 runs (167 atoms): 2,090 to 6,713 s each on 4 vCPUs (AMD EPYC, Intel Xeon).", "r²SCAN relaxation, 127 runs (167 atoms): 114 to 1,337 s each on 16 vCPUs (AMD EPYC, Intel Xeon).", "HSE06 single point, 4 runs (167 atoms): 432 to 1,443 s each on 16 vCPUs (AMD EPYC, Intel Xeon)."]}